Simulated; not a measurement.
{"about": "The threshold displacement energy is the least kinetic energy that one atom of a crystal has to be given for a defect to be left behind. It decides which ions and electrons damage the crystal in plasma etching, ion implantation and electron microscopy, and it depends strongly on the direction of the kick.", "case": "C, bonded to 4 Si, in SiC (4H structure), kicked in one direction (about 3° off [0 0 0 1], 68° from pointing at a bonded neighbour)", "series": ["Displacing C, bonded to 4 Si, in SiC (4H structure), as the kick's direction (indexed in hexagonal axes) changes", "Displacing an atom X, bonded to 4 A, in crystals AX of the 4H structure, with the kick's direction fixed (about 3° off [0 0 0 1], 68° from pointing at a bonded neighbour), as the crystal changes"], "method": "Born–Oppenheimer molecular dynamics in r²SCAN, in VASP (plane waves to 400 eV, the PAW files Si_GW, C_GW_new, the Γ point alone, no spin, and Gaussian smearing of 0.1 eV), in a cell of 192 atoms at the lattice constants of r²SCAN. One atom of the relaxed crystal is given the kick, and our own velocity Verlet integrator moves the atoms on VASP's forces. Friction on the half of the atoms that lie farthest from the kick stands in for the rest of the crystal. A trajectory ends once every atom is back on a site of its own element, though not necessarily its first one, or once the damage has stopped changing. What is left is then relaxed, and counts as damage if an atom is still out of place and the cell lies over 0.5 eV above the perfect one. The kick is raised in strides of 20%, or more while no atom gets far, and the first stride that leaves damage is halved. Where an atom first went over 1.8 bonds and came back, at under two thirds of the threshold, the kicks 9.5% on either side are tried too. Of this element's two sites, the struck one is that with an atom of the other element 3.15 Å away along c.", "limits": "The nuclei are classical and start at rest, with no thermal or zero-point motion, which would blur the threshold. The electrons stay in their lowest state without spin, so excited states and doping play no part. The cell as a whole is neutral, though a vacancy and an interstitial in it can take opposite charges. Damage counts as lasting if it's still there at the end, however small the barrier to its healing, so much of it may not survive at room temperature. A stronger kick doesn't always leave more damage, and a narrow window of damage can be missed between the kicks that were tried, or below them.", "tests_of_the_method": "The cell's size, the friction and the rules for ending a trajectory were tested without DFT, on 180 thresholds in eight classical models of Si, diamond, SiC, GaN, CdTe, quartz and MgO, against longer runs in cells of about 4,000 atoms with no friction, and with the damage relaxed in both. Of the thresholds for any damage, 60% were the same and 86% within 20%, but 8% differed by over a factor of 1.5, and those for a vacancy and an interstitial did about as well. In the same models a search in steps of 9.5% found a lower window of damage in a tenth of the cases, a median 30% lower. The PAW files' errors at short range are from two free atoms' energy in r²SCAN, in VASP at 400 eV, less that with all electrons, in PySCF. Of 24 relaxed vacancy–interstitial pairs that were drawn at random (in Al2O3, AlN, GaAs, Ge, MgO, Si3N4, SiC, SiGe, SiO2), and run for 0.5 ps at about 250 K, 24 lasted. ", "lab_check": "In tetrahedral semiconductors this method passed its check against measurements. It sets r²SCAN's least threshold for a vacancy and an interstitial, over 10 to 16 directions, against one study's least threshold for each atom, as measured by irradiation with electrons: Si in Si, 10.4 against 12.9 eV (−19%, Loferski and Rappaport, Phys. Rev. 111, 432 (1958)); Ge in Ge, 9.52 against 14.5 eV (−34%, Loferski and Rappaport, Phys. Rev. 111, 432 (1958)); C in diamond, 31.1 against 35 eV (−11%, Phys. Rev. B 14, 3690 (1976)); C in SiC (3C), 18 against 21 eV (−14%, Limoge, C. R. Physique 9, 370 (2008)); As in GaAs, 10.4 against 10 eV (+4%, Barry et al., IEEE Trans. Nucl. Sci. 37, 1726 (1990)); P in InP, 10.4 against 8 eV (+30%, Massarani and Bourgoin, Phys. Rev. B 34, 2470 (1986)); Ga in GaN, 23.7 against 19 eV (+25%, IEEE Trans. Nucl. Sci. (2002)). The median error is 19%, against a pass mark of 25%. Of the 13 pairs whose measured values differ by a factor of 1.5 or more, 11 are in the right order, against a mark of 80%, and the error in their log ratios is 32% of those ratios' size, against a mark of 50%. Our rule for an empty site was changed after InP's first results had been seen. That is 7 of the 14 atoms that were planned, and the rest were left out for their cost and their little use in chips. Indium in InP wasn't among them, as its two measurements disagree (3 to 4 eV, and 6.7), but our 10.4 eV is at least 55% over both, and with 6.7 the pairs' order would just miss its mark. Our damage may be among any element and has to last only a picosecond or less, whereas a measurement is put down to one element, and sees only defects that last far longer.", "crystal_in_r²SCAN": {"name": "SiC (4H structure)", "axes_in_which_directions_are_indexed_Å": {"a": [3.077, 0.0, 0.0], "b": [-1.539, 2.665, 0.0], "c": [0.0, 0.0, 10.075]}, "volume_per_atom_Å³": 10.33, "masses_Da": {"Si": 28.08, "C": 12.01}, "shortest_distance_between_the_supercell's_images_Å": 13.7, "the_struck_atom's_bonds_Å": {"Si": [1.88, 1.89, 1.89, 1.89]}, "the_struck_atom's_Bader_charge": -2.74, "mean_Bader_charges": {"Si": 2.74, "C": -2.74}}, "direction": {"name": "about 3° off [0 0 0 1], 68° from pointing at a bonded neighbour", "unit_vector": [-0.052, 0.005, 0.999], "atoms_near_its_line": [{"element": "Si", "ahead_Å": 0.54, "aside_Å": 1.8}, {"element": "Si", "ahead_Å": 0.64, "aside_Å": 1.77}, {"element": "Si", "ahead_Å": 0.71, "aside_Å": 1.75}, {"element": "C", "ahead_Å": 2.53, "aside_Å": 1.77}, {"element": "C", "ahead_Å": 2.6, "aside_Å": 1.67}, {"element": "Si", "ahead_Å": 3.14, "aside_Å": 0.17}]}, "threshold_displacement_energy_in_r²SCAN": {"for_any_lasting_damage": {"eV": 93.0, "between_eV": [88.7, 97.2]}, "for_a_vacancy_and_an_interstitial": {"eV": 93.0, "between_eV": [88.7, 97.2]}, "about": "Each is the middle of the two kicks that it lies between. The second needs an empty site: one that is left over when as many sites as possible are each given an atom of their own, within 0.8 of their shortest bond, or 0.65 for an atom of another element that has a nearer site. The second is usually sought up to three times the first, or 153 eV. The first also counts switched bonds and swapped atoms, if they cost over 0.5 eV. Either counts damage among any of the crystal's elements, and not only the struck one."}, "kicks_tried_in_r²SCAN": [{"kick_eV": 11.9, "outcome": "no damage: the crystal healed", "farthest_move_of_the_struck_atom_Å": 1.54, "most_kinetic_energy_of_another_atom_eV": 1.3, "fs": 78, "steps": 52, "drift_in_energy_as_percent_of_the_kick": 0.9}, {"kick_eV": 14.3, "outcome": "no damage: the crystal healed", "farthest_move_of_the_struck_atom_Å": 1.66, "most_kinetic_energy_of_another_atom_eV": 1.7, "fs": 66, "steps": 49, "drift_in_energy_as_percent_of_the_kick": 0.5}, {"kick_eV": 17.2, "outcome": "no damage: the crystal healed", "farthest_move_of_the_struck_atom_Å": 1.78, "most_kinetic_energy_of_another_atom_eV": 2.3, "fs": 56, "steps": 46, "drift_in_energy_as_percent_of_the_kick": 0.4}, {"kick_eV": 20.6, "outcome": "no damage: the crystal healed", "farthest_move_of_the_struck_atom_Å": 1.88, "most_kinetic_energy_of_another_atom_eV": 4.3, "fs": 52, "steps": 51, "drift_in_energy_as_percent_of_the_kick": -0.3}, {"kick_eV": 24.8, "outcome": "no damage: the crystal healed", "farthest_move_of_the_struck_atom_Å": 1.96, "most_kinetic_energy_of_another_atom_eV": 6.9, "fs": 56, "steps": 56, "drift_in_energy_as_percent_of_the_kick": 0.1}, {"kick_eV": 29.7, "outcome": "no damage: the crystal healed", "farthest_move_of_the_struck_atom_Å": 2.03, "most_kinetic_energy_of_another_atom_eV": 10.1, "fs": 64, "steps": 65, "drift_in_energy_as_percent_of_the_kick": 0.1}, {"kick_eV": 35.7, "outcome": "no damage: the crystal healed", "farthest_move_of_the_struck_atom_Å": 2.09, "most_kinetic_energy_of_another_atom_eV": 14.1, "fs": 85, "steps": 82, "drift_in_energy_as_percent_of_the_kick": -0.1}, {"kick_eV": 42.8, "outcome": "no damage: the crystal healed", "farthest_move_of_the_struck_atom_Å": 2.16, "most_kinetic_energy_of_another_atom_eV": 19.2, "fs": 99, "steps": 98, "drift_in_energy_as_percent_of_the_kick": 0.0}, {"kick_eV": 51.4, "outcome": "no damage: the crystal healed", "farthest_move_of_the_struck_atom_Å": 2.22, "most_kinetic_energy_of_another_atom_eV": 25.2, "fs": 126, "steps": 112, "drift_in_energy_as_percent_of_the_kick": -0.2}, {"kick_eV": 61.6, "outcome": "no damage: the crystal healed", "farthest_move_of_the_struck_atom_Å": 2.28, "most_kinetic_energy_of_another_atom_eV": 32.4, "fs": 231, "steps": 162, "drift_in_energy_as_percent_of_the_kick": -0.3}, {"kick_eV": 74.0, "outcome": "no damage: the crystal healed", "farthest_move_of_the_struck_atom_Å": 2.34, "most_kinetic_energy_of_another_atom_eV": 41.0, "fs": 308, "steps": 208, "drift_in_energy_as_percent_of_the_kick": -0.4}, {"kick_eV": 88.7, "outcome": "no damage: the crystal healed", "farthest_move_of_the_struck_atom_Å": 2.65, "most_kinetic_energy_of_another_atom_eV": 50.1, "fs": 205, "steps": 166, "drift_in_energy_as_percent_of_the_kick": -0.5}, {"kick_eV": 97.2, "outcome": "damage (empty sites: 1 C; atoms between sites or sharing one: 1 C; atoms on another element's site: 1 C and 1 Si)", "farthest_move_of_the_struck_atom_Å": 3.36, "most_kinetic_energy_of_another_atom_eV": 55.8, "stored_energy_eV": 17.89, "fs": 436, "steps": 247, "drift_in_energy_as_percent_of_the_kick": -1.1}, {"kick_eV": 106.0, "outcome": "damage (empty sites: 2 C; atoms between sites or sharing one: 3 C)", "farthest_move_of_the_struck_atom_Å": 4.92, "most_kinetic_energy_of_another_atom_eV": 61.1, "stored_energy_eV": 23.83, "fs": 505, "steps": 259, "drift_in_energy_as_percent_of_the_kick": -1.2}], "course_of_the_weakest_damaging_kick_in_r²SCAN": {"kick_eV": 97.2, "columns": ["fs", "the struck atom's distance from its site, Å", "its kinetic energy, eV", "the cell's potential energy, eV"], "rows": [[2.28, 0.89, 92.4, 4.8], [3.15, 1.23, 89.46, 7.71], [4.93, 1.88, 75.72, 21.07], [7.28, 2.43, 7.41, 66.26], [10.55, 2.3, 20.88, 24.76], [16.06, 2.12, 17.08, 27.97], [23.91, 2.61, 10.03, 46.34], [35.94, 2.86, 0.86, 56.31], [55.07, 2.91, 1.35, 74.59], [81.55, 2.91, 0.47, 67.18], [120.92, 2.4, 0.65, 51.14], [180.2, 2.77, 1.08, 47.91], [269.82, 2.89, 0.59, 40.69], [405.03, 2.86, 0.66, 32.99]], "highest_potential_energy": {"eV": 74.59, "as_percent_of_the_kick": 77, "fs": 55.1, "the_struck_atom's_distance_from_its_site_Å": 2.91}, "most_kinetic_energy_of_another_atom": {"element": "Si", "eV": 55.8, "fs": 9.4}, "closest_approaches_Å": {"C–C": 1.15, "C–Si": 0.87, "Si–Si": 1.64}, "error_of_the_PAW_files_for_two_free_atoms_that_close_as_percent_of_the_kick": {"C–C": 0.0, "C–Si": 0.8, "Si–Si": 0.0}}, "what_it_leaves_in_r²SCAN": {"kick_eV": 97.2, "the_struck_atom_ends": "on another site of its own element, 3.0 Å from its start", "empty_sites": [{"element": "C", "from_the_struck_atom's_site_Å": 5.04}], "atoms_out_of_place": 3, "those_atoms": [{"atom": "another C (number 5)", "moved_Å": 3.37, "nearest_site": "C", "from_that_site_Å": 1.14, "from_the_nearest_empty_site_or_its_periodic_image_Å": 3.37, "neighbours_Å": [["C", 1.45], ["Si", 1.72], ["Si", 1.95], ["Si", 1.98]]}, {"atom": "another C (number 28)", "moved_Å": 1.75, "nearest_site": "Si", "from_that_site_Å": 0.28, "from_the_nearest_empty_site_or_its_periodic_image_Å": 4.9, "neighbours_Å": [["C", 1.63], ["C", 1.65], ["C", 1.65], ["Si", 1.86]]}, {"atom": "another Si (number 114)", "moved_Å": 1.6, "nearest_site": "C", "from_that_site_Å": 0.29, "from_the_nearest_empty_site_or_its_periodic_image_Å": 5.01, "neighbours_Å": [["C", 1.86], ["Si", 2.2], ["Si", 2.23], ["Si", 2.24], ["Si", 2.51]]}], "atoms_that_took_a_like_atom's_site": 1, "stored_energy_eV": 17.89, "stored_as_percent_of_the_kick": 18}, "energies_by_method": {"about": "Single points in VASP, without spin, on the r²SCAN structures from the kick of 97.2 eV, each less the perfect cell's energy in the same method. They show how far the methods agree on the energies behind the threshold, and aren't thresholds themselves.", "potential_energy_of_its_highest_frame": {"r²SCAN": {"eV": 74.59}, "PBEsol": {"eV": 68.94, "percent_over_r²SCAN": -7.6}, "RPBE": {"eV": 70.93, "percent_over_r²SCAN": -4.9}, "HSE06": {"eV": 75.52, "percent_over_r²SCAN": 1.2}, "with_other_settings": {"r²SCAN on four k-points": {"eV": 74.35, "percent_over_r²SCAN": -0.3}, "r²SCAN at 900 eV, with the PAW files Si_GW, C_h_GW": {"eV": 74.57, "percent_over_r²SCAN": 0.0}}, "the_methods_agree_on_its_sign": true}, "energy_stored_in_the_relaxed_damage": {"r²SCAN": {"eV": 17.9}, "PBEsol": {"eV": 16.22, "percent_over_r²SCAN": -9.3}, "RPBE": {"eV": 16.75, "percent_over_r²SCAN": -6.4}, "HSE06": {"eV": 17.79, "percent_over_r²SCAN": -0.6}, "with_other_settings": {"r²SCAN on four k-points": {"eV": 17.84, "percent_over_r²SCAN": -0.3}, "r²SCAN at 900 eV, with the PAW files Si_GW, C_h_GW": {"eV": 17.91, "percent_over_r²SCAN": 0.1}}, "the_methods_agree_on_its_sign": true}, "spin": "In r²SCAN, a start from parallel moments on the atoms around the damage finds no lower state with spin."}, "projectiles_from_r²SCAN's_threshold_for_any_damage": {"about": "The least energy with which each could hand a free atom of this element 93.0 eV, in one head-on collision. These aren't a real ion's thresholds: it loses energy on its way in and pushes on several atoms at once, but in a compound can hand on more by way of another element's atom.", "ions_eV": {"H": 325.0, "He": 124.0, "B": 93.3, "F": 98.0, "Ar": 131.0, "As": 195.0, "Xe": 303.0}, "electron_keV": 373.0}, "structures": {"about": "Lengths are in Å, positions are Cartesian, and atoms are counted from 0.", "primitive_cell": {"symbols": ["Si", "Si", "Si", "Si", "C", "C", "C", "C"], "cell": [[3.0771, 0.0, 0.0], [-1.5386, 2.6649, 0.0], [0.0, 0.0, 10.075]], "positions": [[1.5386, 2.6649, 10.0748], [0.0, 0.0, 5.0373], [0.0, 1.7766, 2.519], [1.5386, 0.8883, 7.5565], [0.0, 0.0, 1.8881], [0.0, 0.0, 6.9256], [0.0, 1.7766, 4.4136], [1.5386, 0.8883, 9.4511]]}, "struck_atom_of_the_primitive_cell": 4, "supercell_in_primitive_vectors": [[-3, 0, 1], [3, 0, 1], [5, 4, 0]], "struck_atom_of_the_supercell": {"number": 4, "starts_at": [-6.155, 0.0, 11.963]}, "supercell_after_the_kick_of_97.2_eV": {"symbols": ["Si", "Si", "Si", "Si", "C", "C", "C", "C", "Si", "Si", "Si", "Si", "C", "C", "C", "C", "Si", "Si", "Si", "Si", "C", "C", "C", "C", "Si", "Si", "Si", "Si", "C", "C", "C", "C", "Si", "Si", "Si", "Si", "C", "C", "C", "C", "Si", "Si", "Si", "Si", "C", "C", "C", "C", "Si", "Si", "Si", "Si", "C", "C", "C", "C", "Si", "Si", "Si", "Si", "C", "C", "C", "C", "Si", "Si", "Si", "Si", "C", "C", "C", "C", "Si", "Si", "Si", "Si", "C", "C", "C", "C", "Si", "Si", "Si", "Si", "C", "C", "C", "C", "Si", "Si", "Si", "Si", "C", "C", "C", "C", "Si", "Si", "Si", "Si", "C", "C", "C", "C", "Si", "Si", "Si", "Si", "C", "C", "C", "C", "Si", "Si", "Si", "Si", "C", "C", "C", "C", "Si", "Si", "Si", "Si", "C", "C", "C", "C", "Si", "Si", "Si", "Si", "C", "C", "C", "C", "Si", "Si", "Si", "Si", "C", "C", "C", "C", "Si", "Si", "Si", "Si", "C", "C", "C", "C", "Si", "Si", "Si", "Si", "C", "C", "C", "C", "Si", "Si", "Si", "Si", "C", "C", "C", "C", "Si", "Si", "Si", "Si", "C", "C", "C", "C", "Si", "Si", "Si", "Si", "C", "C", "C", "C", "Si", "Si", "Si", "Si", "C", "C", "C", "C"], "cell": [[-9.2314, 0.0, 10.075], [9.2314, 0.0, 10.075], [9.2314, 10.6595, 0.0]], "positions": [[-4.62, 2.68, 20.16], [-6.15, 0.01, 14.5], [-6.2, 1.99, 12.64], [-4.67, 0.92, 17.67], [-9.17, -0.11, 11.98], [-8.46, -1.78, 18.69], [-6.15, 1.85, 14.53], [-4.62, 0.9, 19.55], [-1.53, 2.67, 20.15], [-3.07, 0.01, 15.16], [-3.08, 1.78, 12.61], [-1.56, 0.89, 17.65], [-3.05, 0.0, 11.96], [-3.13, 0.0, 17.03], [-3.09, 1.77, 14.51], [-1.53, 0.88, 19.55], [-3.06, 5.34, 20.15], [-4.6, 2.68, 15.15], [-4.61, 4.46, 12.6], [-3.08, 3.56, 17.65], [-4.6, 2.68, 11.96], [-4.62, 2.68, 17.02], [-4.62, 4.44, 14.5], [-3.07, 3.56, 19.54], [1.54, 2.67, 10.09], [-0.01, 0.02, 4.9], [0.02, 1.75, 2.49], [1.59, 0.73, 7.6], [1.29, -1.03, 2.48], [0.02, 0.03, 6.74], [0.01, 1.8, 4.36], [1.55, 0.89, 9.5], [1.54, 2.69, 20.12], [-0.01, 0.01, 15.12], [0.0, 1.81, 12.64], [1.51, 0.9, 17.59], [0.01, 0.05, 12.06], [-0.03, 0.0, 17.0], [0.0, 1.8, 14.52], [1.51, 0.91, 19.47], [0.01, 5.36, 20.14], [-1.54, 2.67, 15.13], [-1.54, 4.44, 12.59], [-0.01, 3.56, 17.63], [-1.54, 2.66, 11.97], [-1.55, 2.66, 17.01], [-1.55, 4.43, 14.48], [0.0, 3.57, 19.52], [-1.54, 8.01, 20.21], [-3.08, 5.32, 15.11], [-3.08, 7.09, 12.59], [-1.54, 6.23, 17.62], [-3.07, 5.32, 11.96], [-3.08, 5.33, 17.0], [-3.09, 7.09, 14.46], [-1.53, 6.25, 19.52], [4.62, 2.67, 20.13], [3.08, 0.0, 15.12], [3.08, 1.79, 12.61], [4.64, 0.9, 17.59], [3.08, 0.01, 12.01], [3.08, 0.0, 17.0], [3.08, 1.79, 14.5], [4.66, 0.9, 19.48], [3.08, 5.34, 20.15], [1.54, 2.68, 15.12], [1.54, 4.45, 12.59], [3.08, 3.56, 17.62], [1.54, 2.68, 11.98], [1.54, 2.68, 16.99], [1.54, 4.45, 14.48], [3.08, 3.56, 19.52], [1.59, 7.99, 20.26], [-0.01, 5.33, 15.09], [-0.03, 7.09, 12.55], [1.52, 6.23, 17.57], [0.0, 5.32, 11.94], [-0.02, 5.32, 16.98], [-0.03, 7.08, 14.41], [1.55, 6.23, 19.51], [0.01, 10.73, 20.28], [-1.57, 7.97, 15.04], [-1.55, 9.75, 12.56], [0.01, 8.84, 17.15], [-1.56, 7.98, 11.93], [-1.59, 7.97, 16.92], [-1.56, 9.76, 14.44], [0.04, 8.94, 19.94], [7.7, 2.66, 20.14], [6.16, 0.0, 15.09], [6.16, 1.78, 12.59], [7.73, 0.88, 17.59], [6.15, 0.0, 11.96], [6.18, 0.0, 16.98], [6.16, 1.78, 14.48], [7.72, 0.88, 19.51], [6.16, 5.33, 20.14], [4.62, 2.67, 15.1], [4.61, 4.45, 12.59], [6.16, 3.56, 17.63], [4.61, 2.67, 11.97], [4.62, 2.67, 16.98], [4.62, 4.44, 14.48], [6.16, 3.55, 19.52], [4.66, 7.98, 20.2], [3.08, 5.34, 15.09], [3.08, 7.13, 12.55], [4.58, 6.26, 17.64], [3.06, 5.35, 11.94], [3.07, 5.33, 16.99], [3.12, 7.09, 14.4], [4.62, 6.22, 19.54], [3.09, 10.66, 20.22], [1.57, 7.95, 14.9], [2.83, 10.51, 12.0], [2.57, 8.86, 17.94], [1.47, 8.1, 11.98], [1.54, 7.88, 16.68], [1.46, 9.72, 14.2], [3.16, 8.88, 19.71], [9.23, 5.32, 20.14], [7.7, 2.67, 15.1], [7.71, 4.43, 12.59], [9.24, 3.52, 17.64], [7.71, 2.64, 11.95], [7.7, 2.66, 16.99], [7.69, 4.44, 14.49], [9.24, 3.55, 19.53], [7.69, 7.99, 20.13], [6.15, 5.33, 15.12], [6.17, 7.06, 12.62], [7.68, 6.21, 17.63], [6.17, 5.31, 11.96], [6.14, 5.34, 17.01], [6.13, 7.11, 14.52], [7.69, 6.21, 19.52], [6.15, 10.65, 20.15], [4.58, 7.98, 15.19], [4.78, 9.63, 12.64], [6.07, 8.87, 17.65], [4.67, 7.93, 11.93], [4.51, 8.04, 17.06], [4.67, 9.74, 14.54], [6.17, 8.88, 19.54], [12.31, 5.33, 20.14], [10.75, 2.67, 15.15], [10.75, 4.49, 12.6], [12.29, 3.54, 17.64], [10.73, 2.74, 11.94], [10.78, 2.6, 17.02], [10.76, 4.44, 14.5], [12.31, 3.56, 19.53], [10.76, 8.02, 20.14], [9.22, 5.33, 15.13], [9.23, 7.12, 12.63], [10.76, 6.22, 17.64], [9.22, 5.36, 11.96], [9.23, 5.31, 17.01], [9.21, 7.11, 14.52], [10.77, 6.23, 19.54], [9.25, 10.64, 20.14], [7.67, 7.99, 15.14], [7.71, 9.78, 12.63], [9.21, 8.88, 17.62], [7.68, 8.0, 12.02], [7.66, 8.0, 17.02], [7.68, 9.78, 14.52], [9.23, 8.88, 19.5], [13.87, 7.99, 20.12], [12.3, 5.32, 15.13], [12.33, 7.1, 12.65], [13.84, 6.21, 17.63], [12.31, 5.33, 11.97], [12.3, 5.32, 17.01], [12.32, 7.09, 14.53], [13.85, 6.21, 19.52], [12.32, 10.66, 19.89], [10.76, 7.99, 15.12], [10.78, 9.77, 12.64], [12.3, 8.86, 17.59], [10.81, 7.97, 12.08], [10.75, 7.99, 16.99], [10.77, 9.78, 14.52], [12.32, 8.85, 19.46], [15.41, 10.66, 20.13], [13.85, 7.99, 15.11], [13.85, 9.77, 12.61], [15.39, 8.88, 17.61], [13.86, 7.98, 12.01], [13.85, 7.99, 16.99], [13.85, 9.77, 14.5], [15.4, 8.88, 19.51]]}}, "run_times": ["r²SCAN relaxation of the crystal's own cell in VASP (8 atoms): 116 s on 16 vCPUs (AMD EPYC).", "r²SCAN relaxation in VASP (192 atoms): 622 s on 32 vCPUs (AMD EPYC).", "a leg of a r²SCAN trajectory in VASP, 31 runs (192 atoms): 428 to 3,995 s each on 32 vCPUs (AMD EPYC, Intel Xeon).", "r²SCAN relaxation after a trajectory, in VASP, 2 runs (192 atoms): 1,650 to 1,700 s each on 32 vCPUs (AMD EPYC).", "single points in VASP (r²SCAN, PBEsol, RPBE), 3 runs (192 atoms): 265 to 808 s each on 32 vCPUs (AMD EPYC, Intel Xeon).", "single point in VASP (r²SCAN), 7 runs (192 atoms): 286 to 1,064 s each on 32 vCPUs (AMD EPYC).", "single points in VASP (r²SCAN, HSE06), 3 runs (192 atoms): 1,091 to 1,367 s each on 32 vCPUs (AMD EPYC, Intel Xeon).", "r²SCAN single point in VASP, with Bader's charges by critic2 (192 atoms): 201 s on 32 vCPUs (AMD EPYC)."]}